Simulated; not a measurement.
{"formula": "Ag2ZnSnS4", "space_group": "I-42m", "property": "phonon-limited carrier mobility", "of": {"carriers": "electrons"}, "method": {"name": "An attempt at the iterated Boltzmann equation with all phonons and electron–phonon matrix elements in PBEsol at the structure given, dipoles and quadrupoles included, on bands that our own script fitted to HSE06's, with spin–orbit coupling in the bands but not in the permittivities", "program": "ABINIT 10.8.3, and our DFT code for HSE06's bands"}, "notes": ["The remaining notes are on the crystal's structure and ground state.", "A real form can lie above another if it is made at high pressure or temperature. DFT can also misrank two forms, as r²SCAN puts rutile above anatase, and hcp Co above bcc.", "r²SCAN puts Cu's and Ag's filled d levels too high, so such a compound's gap is typically 0.6 to 1.1 eV too narrow, and can close."], "caution": "Some of these results are doubtful; see the notes after them.", "structure": {"cell": {"a": 5.48, "c": 12.211}, "sites": [["Ag", "4d", 0, 0.5, 0.25], ["Zn", "2a", 0, 0, 0], ["Sn", "2b", 0, 0, 0.5], ["S", "8i", 0.2443, 0.2443, 0.1145]], "relaxed_in": "r²SCAN", "starting_structure": "a calculated one from the Materials Project"}, "values": {"drift_mobility_300K_cm2_per_V_s": null}, "ground_state": {"method": "r²SCAN", "program": "our DFT code", "energy_above_hull_meV_per_atom": 20, "magnetic_order": "none"}, "notes_on_the_results": {"notes": ["No value is given, since with spin–orbit coupling, PBEsol leaves only 0.17 eV between the valence and conduction states at the band edge, and may even have them in the wrong order. The valleys that are named are PBEsol's, so their places and number may be wrong, above all if it inverts the bands.", "The run's numbers follow all the same, and may be far off. Its mobility at 300 K came out at 670 cm²/(V s) as a mean over directions, with 700 in the basal plane and 610 along c.", "The electrons lie in one valley at Γ.", "Averaged over the electrons at 300 K, their conductivity mass is 0.20 mₑ as a mean over directions and their density-of-states mass 0.19 mₑ. The mobility and that conductivity mass imply that they lose their momentum every 76 fs.", "With PBEsol's gap widened by 1.17 eV, and without spin–orbit coupling, the electronic permittivity is 7.5 and the static one 11.3 as a mean over directions. The difference between their inverses, 0.045, and the polar phonons' energy set how strongly those of long wavelength scatter. The highest phonon has 43 meV. At shorter wavelengths the scattering keeps more of PBEsol's own screening.", "With a third as many wavevectors for the carriers, the mobility is 12% higher, so a finer mesh would probably lower it further.", "The remaining notes are on the crystal's structure and ground state.", "The crystal lies 20 meV per atom above another structure of this formula, one from Alexandria in space group I-4."], "on_the_method": {"known_error": "It leaves out defects, dopants, polarons and two-phonon scattering, and our tests, in which ten mobilities came out 0.7 to 3.2 times those measured, had no run that failed a check, as this one did."}}, "run_times": {"this_property": ["ABINIT, PBEsol search for band valleys with its ground state (8 atoms, bands with spin–orbit coupling): 52 min on 32 vCPUs (AMD EPYC).", "ABINIT, PBEsol DFPT electron–phonon coupling with its ground state and iterative Boltzmann mobilities (8 atoms, 3×3×3 q-mesh, k-meshes up to 64×64×64 near the band edge, bands with spin–orbit coupling): 5.4 h on 60 vCPUs (AMD EPYC)."]}}